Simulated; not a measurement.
{"formula": "NaLiMnCl6", "space_group": "P312", "property": "effective masses", "method": {"name": "r²SCAN+U without spin–orbit coupling or phonons, as the bare bands' conductivity masses, averaged over each edge's carriers at 300 K", "program": "The DFT code and BoltzTraP2 26.3.1"}, "notes": ["A carrier's mass is the harmonic mean over directions.", "The distance to the next band is the least at one k-point, among the states within 0.1 eV of the edge.", "A density-of-states mass is that of one band with both spins which would hold as many carriers.", "The moments are held in their order, which a real crystal may have lost at 300 K. Another order, even of nearly the same energy, can halve or double a heavy mass.", "These masses can depend strongly on the U, and with the same U two codes differed by a quarter in one of our tests. Real carriers in such a crystal may hop as small polarons, which are left out.", "Coordinates of k are in the reciprocal axes of the conventional cell.", "The remaining notes are on the crystal's structure and ground state.", "In our tests on five chlorides and bromides, the gap in r²SCAN with a U was up to 1.5 eV too narrow.", "r²SCAN+U can choose the wrong magnetic order, or give one to a crystal that really has none."], "caution": "Some of these results are doubtful; see the notes after them.", "structure": {"cell": {"a": 6.243, "c": 6.056}, "sites": [["Na", "1a", 0, 0, 0], ["Li", "1d", "1/3", "2/3", 0.5], ["Mn", "1f", "2/3", "1/3", 0.5], ["Cl", "6l", 0.3748, 0.0255, 0.7196]], "relaxed_in": "r²SCAN+U (U = 1.7 eV on Mn)", "starting_structure": "a calculated one from the Alexandria database"}, "values": {"electron_mass_mₑ": 4.3, "electron_masses_by_direction_mₑ": {"in the ab plane": 6.4, "along c": 2.6}, "electron_density_of_states_mass_mₑ": 5.7, "effective_density_of_conduction_states_at_300_K_per_cm3": 3.4e+20, "conduction_bottom_at": "near k = (0.65, −0.33, 0.35)", "distance_to_the_next_conduction_band_of_its_spin_eV": 0.08, "distance_to_the_conduction_bottom_of_the_other_spin_eV": 1.85, "hole_mass_mₑ": 7.9, "hole_masses_by_direction_mₑ": {"in the ab plane": 15, "along c": 4.2}, "hole_density_of_states_mass_mₑ": 8.4, "effective_density_of_valence_states_at_300_K_per_cm3": 6.1e+20, "valence_top_at": "M", "distance_to_the_next_valence_band_of_its_spin_eV": 0.02, "distance_to_the_valence_top_of_the_other_spin_eV": 0.06}, "ground_state": {"method": "r²SCAN+U", "program": "dft", "energy_above_hull_meV_per_atom": 27, "magnetic_order": "ferromagnetic", "kind_of_order_is_decided_in_this_method": false}, "notes_on_the_results": {"notes": ["The gap of these bands, 1.19 eV, is well under HSE06's, 2.11, but HSE06 can overstate the gaps of such compounds, so either may be the nearer.", "The remaining notes are on the crystal's structure and ground state.", "The magnetic order is undecided, since the lowest states are too close to rank with confidence.", "The gap depends on the order: in r²SCAN+U and on the same k-points, another state, with opposed spins and no net moment, has a gap that is 0.14 eV wider."], "on_the_method": {"known_error": "We have no test on magnets or on bands as narrow as its electrons' and holes', whose masses depend strongly on the functional and the U, and whose real carriers often hop as small polarons."}}, "run_times": {"this_property": ["r²SCAN+U single point with band energies, 5 runs (9 atoms, 288 k-points, spin-polarised): from 9 s (bands at 40 k-points) to 49 s (bands at 251 k-points) on 16 vCPUs, summing to 2.6 min.", "r²SCAN+U single point with band energies (9 atoms, 288 k-points, bands at 1 k-point, spin-polarised): 68 s on 4 vCPUs (Intel Xeon).", "BoltzTraP2, band interpolation and Boltzmann transport (9 atoms, 12 bands, 295 irreducible k-points): 8 s on 4 vCPUs (Intel Xeon).", "Together these used 47 vCPU-minutes."]}}